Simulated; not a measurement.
{"formula": "Pb3Zr2TiO9", "space_group": "P3m1", "property": "spin–orbit splittings at the band edges", "method": {"name": "r²SCAN with spin–orbit coupling", "program": "dft", "known_error": "In our tests on 11 semiconductors with no atom heavier than tellurium, r²SCAN's split-off energies were typically 5% under the measured ones (in Carrier and Wei, arXiv:cond-mat/0403409), while its gaps are usually too narrow, and its spin splittings have had only one test against measurement (Sakano et al., arXiv:1205.3005)."}, "notes": ["The bands, and so the gap, were made self-consistent with spin–orbit coupling, with no atom moved.", "Coordinates of k are in the reciprocal axes of the conventional cell.", "The remaining notes are on the crystal's structure and ground state.", "In a wide-gap oxide of Ti, V, Nb, Ta, Mo or W, the gap in r²SCAN is typically 0 to 15% below the measured edge of absorption, by our tests.", "With spin–orbit coupling a gap in r²SCAN is usually too narrow, so it needn't be nearer the real one than the gap without."], "values": {"r²SCAN_gap_without_the_coupling_eV": 3.21, "r²SCAN_gap_with_the_coupling_eV": 3.1, "valence_top_at": "near k = (0.49, 0.02, 0.5)", "conduction_bottom_at": "near k = (0.49, 0.02, 0.5)", "valence_spin_splitting_meV": 17, "valence_spin_splitting_coefficient_α_eV_Å": 0.36, "conduction_spin_splitting_meV": 10, "conduction_spin_splitting_coefficient_α_eV_Å": 0.3}, "structure": {"cell": {"a": 5.787, "c": 7.201}, "sites": [["Pb", "1a", 0, 0, 0], ["Pb", "1b", "1/3", "2/3", 0.3345], ["Pb", "1c", "2/3", "1/3", 0.6543], ["Zr", "1a", 0, 0, 0.535], ["Zr", "1b", "1/3", "2/3", 0.88], ["Ti", "1c", "2/3", "1/3", 0.2056], ["O", "3d", 0.1593, 0.8407, 0.7409], ["O", "3d", 0.4997, 0.5003, 0.0823], ["O", "3d", 0.8225, 0.1775, 0.3996]], "relaxed_in": "r²SCAN", "starting_structure": "a calculated one from the Materials Project"}, "ground_state": {"method": "r²SCAN", "program": "dft", "energy_above_hull_meV_per_atom": 36, "magnetic_order": "none"}, "notes_on_the_results": {"notes": ["Without the coupling, the conduction edge at Γ has three levels within 115 meV. With it, the second pair of levels there lies 90 meV higher than the first, and the third 164 meV higher. The closest fit to one threefold level has a split-off energy of 101 meV. That doesn't count as a value, since the fit misses one of the levels by 11 meV.", "Without the coupling, the valence edge isn't a threefold level that lies clear of the other bands, so it gets no split-off energy.", "Spins at the valence edge: the band's two branches lie 17 meV apart. The edge lies 0.026 Å⁻¹ from L, where time reversal makes them meet, and 2.2 meV higher than the band there. Near L they part by 2αk, with a linear coefficient α of 0.36 eV Å roughly along [3 1 −1], 0.09 along [0 1 0], and next to nothing at right angles to both. The spins keep mostly to one axis, along [0 1 0]. Their component along it makes up 94% of their squared length, with each direction of k weighted by its splitting squared. The points that are equivalent to it, or nearly, have other axes, and over them all the share is 49%. Rashba's pattern makes up 73% of the spins' squared length, with the same weights.", "Spins at the conduction edge: the band's two branches lie 10 meV apart. The edge lies 0.017 Å⁻¹ from L, where time reversal makes them meet, and 2.6 meV lower than the band there. Near L they part by 2αk, with a linear coefficient α of 0.30 eV Å along [0 1 0], 0.24 roughly along [2 1 −2], and next to nothing at right angles to both. The spins mix Rashba's pattern with Dresselhaus's. Their component along any one axis makes up at most 61% of their squared length, with each direction of k weighted by its splitting squared. The points that are equivalent to it, or nearly, have other axes, and over them all the share is 35%. Rashba's pattern makes up 52% of the spins' squared length, with the same weights.", "The remaining notes are on the crystal's structure and ground state.", "Another structure of this formula, one from the Materials Project in space group Cm, lies 9 meV per atom below the crystal."]}, "run_times": {"this_property": ["r²SCAN+SOC single point with band energies (15 atoms, 4×4×4 k-mesh, with a search for the band edges over many further k-points): 37 s on 16 vCPUs (AMD EPYC)."]}}